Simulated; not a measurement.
{"formula": "Y2Ni16Ga", "space_group": "R3m", "property": "relaxed structure and formation energy", "method": {"name": "r²SCAN", "program": "dft", "known_error": "On magnetic metals in our tests, it missed measured formation enthalpies by 0.08 eV per atom and volumes by 2% on average. Its competing phases and elements may have used any of our builds. Put on one zero, their energies agreed within 0.13 meV per atom in nine of ten, but about one magnetic run in fifty ended in another state."}, "notes": ["A learned potential took the relaxation's first steps, and DFT finished it. No distortion of lower symmetry was looked for, except any that an order of spins or orbitals brings, so the crystal may be unstable against one.", "The hull is built from a list of measured and predicted phases of these elements, in the same method. Most of those were relaxed by a learned potential and then loosely by DFT, which in a few left the potential's cell as it was.", "In our tests the cohesive energies of 22 transition metals missed by 0.4 eV per atom on average, and a compound carries its elements' errors in proportion.", "The states at the Fermi level are averaged over about 0.1 eV.", "A label such as Y1 counts that element's sites, in the structure's order.", "The formation energy is relative to hcp Y (ferromagnetic in r²SCAN, unlike the real metal; the moments lower that metal by about 40 meV per Y atom), ferromagnetic fcc Ni and α-Ga.", "Our list of phases has no other structure of this formula, so none was compared.", "r²SCAN can give a metal moments that are too large, or that the real one lacks, and can choose the wrong order."], "values": {"formation_energy_eV_per_atom": -0.214, "energy_above_hull_meV_per_atom": 29, "cohesive_energy_eV_per_atom": 4.72, "band_gap_eV": 0.0, "states_at_fermi_level_per_eV_per_atom": 1.06, "unenhanced_sommerfeld_coefficient_mJ_per_K2_per_mol_of_atoms": 2.49, "density_g_per_cm3": 8.39, "volume_Å3_per_atom": 12.37, "magnetic_order": "ferromagnetic", "kind_of_order_is_decided_in_this_method": true, "net_moment_μB_per_formula_unit": 6.54, "dimensions_of_bonding": 3, "is_polar": true, "nearest_neighbours_Å": {"Ni–Ga": 2.33, "Ni–Ni": 2.35, "Y–Ni": 2.89}, "neighbours": {"Y1": "18 Ni at 2.91 to 3.20 Å and 1 Ga at 3.04 Å", "Y2": "19 Ni at 2.89 to 3.17 Å", "Ni1": "1 Ga at 2.33 Å, 12 Ni (3 at 2.51, 3 at 2.54 and 6 at 2.72 Å) and 1 Y at 2.89 Å", "Ni2": "9 Ni at 2.38 to 2.54 Å and 3 Y (1 at 2.94, 1 at 3.07 and 1 at 3.15 Å) [distorted icosahedron]", "Ni3": "9 Ni at 2.35 to 2.51 Å, 1 Ga at 2.53 Å and 2 Y at 3.17 and 3.20 Å [icosahedron]", "Ni4": "8 Ni at 2.37 to 2.50 Å, 1 Ga at 2.58 Å and 3 Y (1 at 2.97, 1 at 3.10 and 1 at 3.11 Å) [distorted icosahedron]", "Ni5": "9 Ni at 2.35 to 2.72 Å, 1 Ga at 2.69 Å and 2 Y at 2.91 Å [distorted icosahedron]", "Ga": "13 Ni at 2.33 to 2.69 Å and 1 Y at 3.04 Å"}, "shortest_distances_of_other_pairs_Å": {"Y–Y": 3.76}, "lowest_mixture_of_other_formulas": [{"formula": "YNi5", "space_group": "P6/mmm", "share_of_atoms": 0.632, "formation_energy_eV_per_atom": -0.292, "structure_is_from": "the Materials Project"}, {"formula": "Ni3Ga", "space_group": "Pm-3m", "share_of_atoms": 0.21, "formation_energy_eV_per_atom": -0.278, "structure_is_from": "the Materials Project"}, {"formula": "Ni", "share_of_atoms": 0.158}], "energy_above_that_mixture_meV_per_atom": 29}, "structure": {"cell": {"a": 8.231, "c": 12.015}, "sites": [["Y", "3a", 0, 0, 0], ["Y", "3a", 0, 0, 0.3129], ["Ni", "3a", 0, 0, 0.5535], ["Ni", "9b", 0.1675, 0.8325, 0.1425], ["Ni", "9b", 0.1671, 0.8329, 0.4872], ["Ni", "9b", 0.166, 0.834, 0.8318], ["Ni", "18c", -0.0001, 0.2961, 0.6531], ["Ga", "3a", 0, 0, 0.7471]], "relaxed_in": "r²SCAN", "before_relaxation": {"source": "a calculated one from the Alexandria database", "space_group": "R3m", "cell": {"a": 8.307, "c": 12.153}, "sites": [["Y", "3a", 0, 0, 0], ["Y", "3a", 0, 0, 0.3135], ["Ni", "3a", 0, 0, 0.553], ["Ni", "9b", 0.1672, 0.8328, 0.1428], ["Ni", "9b", 0.1672, 0.8328, 0.4879], ["Ni", "9b", 0.1665, 0.8335, 0.833], ["Ni", "18c", 0.0001, 0.2973, 0.6539], ["Ga", "3a", 0, 0, 0.7469]]}}, "notes_on_the_results": {"notes": ["The relaxed crystal is itself among the listed phases, one from Alexandria."]}, "run_times": {"relaxation_and_ground_state": ["The learned potential PET-OMat, first guess at the structure, which DFT may not use (19 atoms): 7 s on 4 vCPUs (Intel Xeon).", "r²SCAN single point, 2 runs (19 atoms): 23 s (200 k-points, light settings) and 80 s (50 k-points, spin-polarised) on 4 vCPUs.", "r²SCAN single point, 12 runs (19 atoms): from 18 s (400 k-points) to 69 s (200 k-points, spin-polarised, light settings) on 16 vCPUs, summing to 5.8 min.", "r²SCAN relaxation, 2 runs (19 atoms, 175 k-points): 20 s (6 steps) and 37 s (spin-polarised, 5 steps) on 16 vCPUs (AMD EPYC).", "r²SCAN single point with band energies (19 atoms, 400 k-points, bands at 110 k-points, spin-polarised): 55 s on 16 vCPUs (AMD EPYC).", "Together these used 2.2 vCPU-hours."]}}